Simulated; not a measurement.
{"formula": "NaSm3SiS7", "space_group": "P6_3", "property": "effective masses", "method": {"name": "r²SCAN without spin–orbit coupling or phonons, as the bare bands' conductivity masses, averaged over each edge's carriers at 300 K", "program": "Our DFT code and BoltzTraP2 26.3.1", "known_error": "We have no test with 4f electrons in the core, and in our tests against HSE06 with spin–orbit coupling, r²SCAN's mean masses were 8% off for the electrons of 12 semiconductors and 13% off for the holes of nine, which were mostly too light."}, "notes": ["A carrier's mass is the harmonic mean over directions.", "The distance to the next band is the least at one k-point, among the states within 0.1 eV of the edge.", "Real 4f levels, which are left out, can lie within the gap, and then take the place of a band edge.", "Coordinates of k are in the reciprocal axes of the conventional cell.", "The remaining notes are on the crystal's structure and ground state.", "Sm is calculated as trivalent, with its 4f electrons held in the core, so their moment and levels are left out. Its PAW file is pslibrary's, regenerated with an added f projector that was set by agreement with VASP.", "The gap in r²SCAN is usually too narrow, but the 4f levels that are left out, above all Pr's and Tb's, can really lie inside a wide gap, and make the real one narrower still."], "structure": {"cell": {"a": 10.157, "c": 5.732}, "sites": [["Na", "2a", 0, 0, 0], ["Sm", "6c", 0.1252, 0.3608, 0.269], ["Si", "2b", "1/3", "2/3", 0.8576], ["S", "2b", "1/3", "2/3", 0.4911], ["S", "6c", 0.0895, 0.2584, 0.7487], ["S", "6c", 0.1131, 0.5904, 0.0039]], "relaxed_in": "r²SCAN", "starting_structure": "a calculated one from the Materials Project"}, "values": {"electron_mass_mₑ": 0.96, "electron_masses_by_direction_mₑ": {"in the ab plane": 1.4, "along c": 0.59}, "electron_density_of_states_mass_mₑ": 1.6, "effective_density_of_conduction_states_at_300_K_per_cm3": 4.9e+19, "conduction_bottom_at": "K", "distance_to_the_next_conduction_band_eV": 0.45, "hole_mass_mₑ": 2.1, "hole_masses_by_direction_mₑ": {"in the ab plane": 2.2, "along c": 1.9}, "hole_density_of_states_mass_mₑ": 2.7, "effective_density_of_valence_states_at_300_K_per_cm3": 1.1e+20, "valence_top_at": "near k = (0, 0, 0.05)", "distance_to_the_next_valence_band_eV": 0.0}, "ground_state": {"method": "r²SCAN", "program": "our DFT code", "energy_above_hull_meV_per_atom": 24, "magnetic_order_without_4f_moments": "none"}, "run_times": {"this_property": ["Our DFT code, r²SCAN single point with band energies, 6 runs (24 atoms, 36 k-points): from 23 s (bands at 16 k-points) to 3.5 min (bands at 320 k-points) on 16 vCPUs (AMD EPYC), summing to 11 min.", "BoltzTraP2, band interpolation and Boltzmann transport (24 atoms, 6 bands, 278 irreducible k-points): 9 s on 4 vCPUs (AMD EPYC).", "Together these used 3.0 vCPU-hours."]}}